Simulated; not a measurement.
{"formula": "Mn3TiO8", "space_group": "P6_3mc", "property": "lattice thermal conductivity", "of": {"temperature_K": 600}, "method": {"name": "the phonons' Boltzmann equation with three-phonon, four-phonon and isotope scattering but none by spins, and wave-like tunnelling between branches, on forces from r²SCAN+U", "program": "The DFT code, phono3py 4.13 and FourPhonon 1.3, with our own scripts for the force constants", "known_error": "In our test of r²SCAN near 300 K on 44 crystals that are bonded in three dimensions, it lay typically 13% above single crystals' measured values and 50% above polycrystals', and one in ten was off by a factor of 2. None of those was a metal or a magnet, or held hydrogen."}, "notes": ["The crystal is taken as perfectly ordered, and any mixing of its elements on one kind of site, as in a solid solution, would usually lower the conductivity, and greatly if their masses differ widely.", "The conductivity is a mean over directions, for the perfect lattice as it is at 0 K, whether or not that survives to this temperature.", "The force constants were fitted to the forces in 58 randomly displaced supercells, with Born charges found by perturbation theory with PBEsol+U, on the crystal as relaxed in that, with a U of 3.9 eV on Mn.", "The forces are those of the ferromagnetic state that was calculated, at 0 K. Heat that the spins carry is left out, and so is their scattering of phonons. That scattering would lower the lattice's part, above all where the spins are disordered. In our test at 300 K, MnF₂, MnO and MnTe, and NiO and Fe₂O₃ with a U, came out at 0.7 to 1.4 times their measured conductivities, but Cr₂O₃ at 3.4 times.", "The strongest bonds set the cubic forces' share, which says little of a loosely held atom.", "The carriers' medians are weighted by the heat that each mode carries, and that of the free path needn't be the product of the other two. These medians follow whichever modes still carry the heat, so more scattering can raise them.", "Branches are counted from the lowest at each wavevector.", "The phonons' mesh has 245 wavevectors, and a listed mode's share of the heat is that of all its equivalent wavevectors together. The modes nearest Γ also stand for the longer waves that the mesh misses, so their shares, and those of the lowest frequencies, depend on the mesh.", "Tunnelling between branches is in the conductivity, and is left out of the shares of the heat and of the medians.", "An element's sites are numbered in the order in which the structure lists them.", "The heat capacity and the diffusivity too are the vibrations' alone.", "Wavevectors q are in the reciprocal axes of the conventional cell.", "The remaining notes are on the crystal's structure and ground state.", "In our tests on oxides, the gap in r²SCAN with a U missed measured ones by 0.5 eV on average, and was about as often too wide as too narrow.", "r²SCAN+U can choose the wrong magnetic order, or give one to a crystal that really has none."], "caution": "The crystal's structure or ground state is in some doubt; see the notes after the results.", "values": {"conductivity_W_per_m_K": 9.3, "conductivity_by_axis_W_per_m_K": {"a": 11, "b": 11, "c": 6.7}, "isotopically_pure_conductivity_W_per_m_K": 9.3, "conductivity_in_100_nm_grains_W_per_m_K": 5.9, "conductivity_by_axis_within_one_100_nm_grain_W_per_m_K": {"a": 6.8, "b": 6.8, "c": 4.2}, "frequency_below_which_heat_is_carried_in_100_nm_grains_cm-1": {"50%": 96, "90%": 229}, "percent_of_heat_by_the_lowest_three_branches_in_100_nm_grains": 62, "lattice_thermal_diffusivity_mm2_per_s": 2.6, "isochoric_heat_capacity_MJ_per_m3_K": 3.6, "heat_carriers": {"median_free_path_nm": 45, "median_speed_km_per_s": 4.0, "median_lifetime_ps": 9.6, "percent_of_heat_capacity_that_carries_half_the_heat": 0.5}, "frequency_below_which_heat_is_carried_cm-1": {"50%": 81, "90%": 166}, "percent_of_heat_by_frequency_cm-1": {"0 to 50": 13, "50 to 100": 54, "100 to 150": 19, "150 to 200": 6, "200 to 250": 2, "250 to 300": 1, "over 300": 4}, "percent_of_heat_by_branch": {"1": 22, "2": 28, "3": 24, "4": 6, "5": 10, "6": 2, "7 to 72": 9}, "modes_that_carry_the_most_heat": [{"branch": 3, "at": "q = (1/7, 0, 0)", "equivalent_wavevectors": 6, "frequency_cm-1": 78, "speed_km_per_s": 7.9, "lifetime_ps": 19, "percent_of_heat": 10.5}, {"branch": 3, "at": "q = (1/7, 0, 1/5)", "equivalent_wavevectors": 12, "frequency_cm-1": 91, "speed_km_per_s": 7.3, "lifetime_ps": 9.3, "percent_of_heat": 7.1}, {"branch": 2, "at": "q = (1/7, 0, 0)", "equivalent_wavevectors": 6, "frequency_cm-1": 45, "speed_km_per_s": 4.5, "lifetime_ps": 34, "percent_of_heat": 6.3}, {"branch": 1, "at": "q = (1/7, 0, 1/5)", "equivalent_wavevectors": 12, "frequency_cm-1": 50, "speed_km_per_s": 4.0, "lifetime_ps": 26, "percent_of_heat": 6.0}, {"branch": 2, "at": "q = (1/7, 0, 1/5)", "equivalent_wavevectors": 12, "frequency_cm-1": 53, "speed_km_per_s": 4.3, "lifetime_ps": 21, "percent_of_heat": 5.7}, {"branch": 1, "at": "q = (1/7, 0, 0)", "equivalent_wavevectors": 6, "frequency_cm-1": 38, "speed_km_per_s": 4.0, "lifetime_ps": 28, "percent_of_heat": 3.9}, {"branch": 3, "at": "q = (0, 0, 1/5)", "equivalent_wavevectors": 2, "frequency_cm-1": 51, "speed_km_per_s": 6.7, "lifetime_ps": 26, "percent_of_heat": 2.8}, {"branch": 5, "at": "q = (1/7, 1/7, 1/5)", "equivalent_wavevectors": 12, "frequency_cm-1": 136, "speed_km_per_s": 6.4, "lifetime_ps": 5.4, "percent_of_heat": 2.6}], "heat_capacity_weighted_anharmonic_linewidth_percent_of_frequency": 1.9, "cubic_forces_at_classical_thermal_displacements_percent_of_harmonic": 18, "four_phonon_percent_of_heat_carrying_phonons_scattering": 4, "tunnelling_percent_of_conductivity": 6}, "structure": {"cell": {"a": 5.686, "c": 8.936}, "sites": [["Mn", "6c", 0.1681, 0.8319, 0], ["Ti", "2b", "1/3", "2/3", 0.2821], ["O", "2a", 0, 0, 0.1032], ["O", "2b", "1/3", "2/3", 0.8908], ["O", "6c", 0.1653, 0.8347, 0.3874], ["O", "6c", 0.4805, 0.5195, 0.1206]], "relaxed_in": "r²SCAN+U (U = 1.7 eV on Mn and 1.4 eV on Ti)", "starting_structure": "a calculated one from the Alexandria database"}, "ground_state": {"method": "r²SCAN+U", "program": "dft", "energy_above_hull_meV_per_atom": 49, "magnetic_order": "ferromagnetic"}, "notes_on_the_results": {"notes": ["The conductivity would be 4% higher without four-phonon scattering, and unchanged in the relaxation-time approximation.", "Our own correction for the longest sound waves, which phono3py's mesh samples poorly, gives 18% of the conductivity.", "The grains' walls are taken to scatter every phonon. The conductivity in grains includes 0.58 W/(m K) of tunnelling, which was calculated again with the walls' scattering added to the modes' widths. The values by axis within one grain include tunnelling.", "Tunnelling isn't calculated again for the mean values without four-phonon scattering and with one isotope of each element, but is held at 0.58 W/(m K).", "By the fitted force constants, the lowest optical mode at Γ is 100 cm⁻¹, moving the atoms mostly perpendicular to c, with 56% of its kinetic energy on Mn, 28% on O and 16% on Ti; and the lowest mode of the waves that double the cell, at A, is 67 cm⁻¹, moving the atoms mostly perpendicular to c, with 51% of its kinetic energy on Mn, 34% on O (12% on O3 and 11% on O4) and 14% on Ti. A mode can be low because its atoms are heavy, so these shares needn't show which atom is held most loosely.", "A separate calculation of its harmonic spectrum, by frozen waves, found no imaginary mode at its own wavevectors.", "The remaining notes are on the crystal's structure and ground state.", "Learned potentials relaxed some other structures of this formula and put them higher, and DFT didn't calculate them, so one may still be lower."]}, "run_times": {"this_property": ["Drawing of randomly displaced supercells: 2 s on 4 vCPUs (AMD EPYC).", "r²SCAN+U single point, 62 runs (spin-polarised): from 18 s (72 atoms, 6 k-points) to 1.8 min (120 atoms, 6 k-points) on 16 vCPUs, summing to 43 min.", "PBEsol+U single point, 2 runs (24 atoms, spin-polarised): 17 s (48 k-points) and 31 s (245 k-points) on 4 vCPUs (AMD EPYC).", "PBEsol+U relaxation (24 atoms, 48 k-points, spin-polarised, 7 steps): 25 s on 4 vCPUs (AMD EPYC).", "PBEsol+U single point with band energies, 2 runs (24 atoms, 245 k-points, spin-polarised): 17 s (bands at 17 k-points) and 24 s (bands at 50 k-points) on 16 vCPUs (AMD EPYC).", "PBEsol+U DFPT permittivity and Born charges with their ground state (24 atoms, 75 k-points, further k-points of its own for the field's response, spin-polarised): 44 s on 16 vCPUs (AMD EPYC).", "phono3py and FourPhonon, phonon Boltzmann transport with three-phonon scattering and randomly sampled four-phonon processes, after a fit of force constants to given forces (24 atoms, 245 three-phonon q-points): 5.2 min on 16 vCPUs (AMD EPYC).", "Together these used 13 vCPU-hours."]}}